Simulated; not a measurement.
{"formula": "MnAu3Zn", "space_group": "P2_1/m", "property": "magnetic moments under pressure", "method": {"name": "r²SCAN, from cells of slightly less and more volume with the shape and atoms relaxed, at 0 K", "program": "dft", "known_error": "In our tests of r²SCAN on three strongly magnetic metals, the net moment's fall with pressure was within 12% of the measured one in two of them, but three times too small in YFe₂, and in 29 crystals whose d ln m/d ln V was 1 or more, another meta-GGA found no magnetic order in half, and typically differed by a factor of two in the rest."}, "notes": ["The values leave out spin–orbit coupling.", "The remaining notes are on the crystal's structure and ground state.", "r²SCAN can give a metal moments that are too large, or that the real one lacks, and can choose the wrong order."], "caution": "The crystal's structure or ground state is in some doubt; see the notes after the results.", "values": {"log_moment_slope_with_log_volume": 0.32, "hydrostatic_bulk_modulus_GPa": 129}, "structure": {"cell": {"a": 4.737, "b": 4.713, "c": 7.703, "beta": 107.96}, "sites": [["Mn", "2e", 0.1229, 0.25, 0.2987], ["Au", "2e", 0.5294, 0.25, 0.113], ["Au", "2e", 0.7244, 0.25, 0.5001], ["Au", "2e", 0.9168, 0.25, 0.889], ["Zn", "2e", 0.3219, 0.25, 0.7038]], "relaxed_in": "r²SCAN", "starting_structure": "a calculated one from the Alexandria database"}, "ground_state": {"method": "r²SCAN", "program": "dft", "energy_above_hull_meV_per_atom": 21, "magnetic_order": "antiferromagnetic"}, "notes_on_the_results": {"notes": ["With 2% less and more volume (steps of 0.02 in ln V), and the shape and atoms relaxed, in the same magnetic order, the pressure changes by +2.73 and −2.43 GPa, which is a bulk modulus of 129 GPa. Each 1% of volume changes a by 0.37%, b by 0.41% and c by 0.24%, and the angles too.", "The integral of the spin density's size, which is 0.94 μB per atom, changes by −0.66% when squeezed and by +0.63% when stretched, so d ln m/d ln V is 0.32.", "The remaining notes are on the crystal's structure and ground state.", "Against the structure on which the magnetic orders were first compared, the lowest one's relaxation strains the crystal by up to 1.2% and shifts atoms by up to 0.12 Å."]}, "run_times": {"this_property": ["r²SCAN relaxation in a fixed cell, 9 runs (10 atoms, 560 k-points, spin-polarised): from 74 s (2 steps) to 2.2 min (4 steps) on 16 vCPUs (Intel Xeon), summing to 17 min."]}}